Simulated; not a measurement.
{"formula": "La2Au2SnGe", "space_group": "P3m1", "property": "Mössbauer parameters", "of": {"nucleus": "119Sn"}, "method": {"name": "r²SCAN", "program": "dft", "known_error": "In our tests its isomer shifts missed 27 measured ones by 0.12 mm/s on average, and its splittings were typically a quarter off, and too large for tin(II)."}, "notes": ["The parameters are for atoms at rest. Velocities are for the γ ray of 23.87 keV. The splitting has the sign of eQVzz, for the excited level's tabulated quadrupole moment Q of −132 mb (Stone, IAEA, INDC(NDS)-0833, 2021).", "The isomer shift is against CaSnO₃ or SnO₂, from the density at the nucleus by a straight line that is fitted to the measured shifts of 27 sites. How well it ranks similar crystals hasn't been tested.", "Spin–orbit coupling is left out, which can move the gradients at and beside Au and Sn. In our tests it moved some heavy elements' by next to nothing, and Bi's in Bi₂Se₃ by over half."], "values": {"sites": {"Sn": {"isomer_shift_mm_per_s": 1.75, "quadrupole_splitting_mm_per_s": 0.12, "Vzz_1e21_V_per_m2": -1.47, "asymmetry": 0, "Vzz_axis": "along c"}}}, "structure": {"cell": {"a": 4.627, "c": 8.184}, "sites": [["La", "1a", 0, 0, 0], ["La", "1a", 0, 0, 0.4834], ["Au", "1b", "1/3", "2/3", 0.224], ["Au", "1c", "2/3", "1/3", 0.713], ["Sn", "1b", "1/3", "2/3", 0.7649], ["Ge", "1c", "2/3", "1/3", 0.2677]], "relaxed_in": "r²SCAN", "starting_structure": "a calculated one from the Open Quantum Materials Database"}, "ground_state": {"method": "r²SCAN", "program": "dft", "energy_above_hull_meV_per_atom": 22, "magnetic_order": "none"}, "notes_on_the_results": {"notes": ["By Löwdin's projections, Sn's valence shell holds 1.41 s and 3.30 p electrons, of which the p orbital along the axis of Vzz holds 1.13 electrons, and the two across it 1.08 each on average. These counts move charge from anions to cations, so they compare only between sites with like neighbours, and to about 0.03 electron. In our tests an imbalance of under 0.2 electron followed the gradient poorly. In a few test crystals an s electron was worth about +3.6 mm/s of shift, and a p electron −0.4.", "The remaining notes are on the crystal's structure and ground state.", "Spin–orbit coupling takes the ground state's density of states at the Fermi level from 0.16 to 0.09 per eV per atom."]}, "run_times": {"this_property": ["r²SCAN single point with electric field gradients (6 atoms, 3,000 k-points): 24 s on 16 vCPUs (AMD EPYC).", "r²SCAN single point with electric field gradients (6 atoms, 1,536 k-points): 44 s on 4 vCPUs (AMD EPYC).", "r²SCAN single point (6 atoms, 648 k-points): 29 s on 4 vCPUs (AMD EPYC).", "Together these used 11 vCPU-minutes."]}}